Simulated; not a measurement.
{"formula": "LaP7", "space_group": "P2_1/c", "property": "relaxed structure and formation energy", "method": {"name": "r²SCAN", "program": "dft", "known_error": "On compounds other than oxides and halides in our tests, it missed measured formation enthalpies by 0.06 eV per atom and volumes by 1.6% on average. Its competing phases and elements may have used any of our builds. Put on one zero, their energies agreed within 0.13 meV per atom in nine of ten, but about one magnetic run in fifty ended in another state."}, "notes": ["A learned potential took the relaxation's first steps, and DFT finished it. No distortion of lower symmetry was looked for, except any that an order of spins or orbitals brings, so the crystal may be unstable against one.", "The hull is built from a list of measured and predicted phases of these elements, in the same method. Most of those were relaxed by a learned potential and then loosely by DFT, which in a few left the potential's cell as it was.", "A label such as P1 counts that element's sites, in the structure's order.", "The formation energy is relative to double hcp La and black P (measured enthalpies usually start from red P or else from white P, which lies higher).", "Our list of phases has no other structure of this formula, so none was compared."], "values": {"formation_energy_eV_per_atom": -0.531, "energy_above_hull_meV_per_atom": 0, "cohesive_energy_eV_per_atom": 3.98, "band_gap_eV": 1.05, "gap_is_direct": false, "least_direct_gap_eV": 1.17, "density_g_per_cm3": 3.57, "volume_Å3_per_atom": 20.66, "magnetic_order": "none", "dimensions_of_bonding": 3, "is_polar": false, "nearest_neighbours_Å": {"P–P": 2.16, "La–P": 3.09}, "neighbours": {"La": "10 P at 3.09 to 3.27 Å [3 more P at 4.00 to 4.08 Å]", "P1, P5 and P7": "3 P at 2.16 to 2.21 Å and 1 La at 3.21 to 3.27 Å", "P2, P4 and P6": "2 P at 2.16 to 2.24 Å (90 to 105° apart) and 2 La at 3.09 to 3.26 Å", "P3": "3 P (1 at 2.21, 1 at 2.22 and 1 at 2.24 Å) and 1 La at 3.17 Å"}, "lowest_mixture_of_other_formulas": [{"formula": "LaP5", "space_group": "P2_1/m", "share_of_atoms": 0.75, "formation_energy_eV_per_atom": -0.693, "structure_is_from": "the Materials Project"}, {"formula": "P", "share_of_atoms": 0.25}], "energy_above_that_mixture_meV_per_atom": -11}, "measured": ["Measured: density 3.67 g/cm³ (single crystal, X-ray diffraction)."], "structure": {"cell": {"a": 7.047, "b": 11.763, "c": 10.342, "beta": 129.55}, "sites": [["La", "4e", 0.1136, 0.1511, 0.2159], ["P", "4e", 0.1629, 0.0113, 0.5089], ["P", "4e", 0.2682, 0.6002, 0.6802], ["P", "4e", 0.2874, 0.7195, 0.2493], ["P", "4e", 0.2966, 0.6613, 0.0493], ["P", "4e", 0.3146, 0.0353, 0.9094], ["P", "4e", 0.3163, 0.189, 0.0286], ["P", "4e", 0.3621, 0.1136, 0.7375]], "relaxed_in": "r²SCAN", "before_relaxation": {"source": "a calculated one from the Materials Project", "space_group": "P2_1/c", "cell": {"a": 7.041, "b": 11.747, "c": 10.329, "beta": 129.55}, "sites": [["La", "4e", 0.114, 0.151, 0.2166], ["P", "4e", 0.1631, 0.011, 0.5095], ["P", "4e", 0.2686, 0.6004, 0.6803], ["P", "4e", 0.2875, 0.7197, 0.249], ["P", "4e", 0.2961, 0.6614, 0.0493], ["P", "4e", 0.3154, 0.0355, 0.9096], ["P", "4e", 0.3171, 0.1886, 0.0292], ["P", "4e", 0.3625, 0.1132, 0.7376]]}}, "notes_on_the_results": {"notes": ["Through its 10 P, La shares an edge with 1 La, and corners with 4 La.", "The relaxed crystal is itself among the listed phases, one from the Materials Project, and the Materials Project or the COD lists a sample in its space group.", "No moments survive from a start with parallel spins.", "The band gap is indirect, from a point near k = (0.23, 0.4, 0.17) to the zone-boundary point k = (0.5, 0, 0). The least direct gap lies at a point near k = (0.44, 0.07, 0.04). Here k is in the reciprocal axes of the conventional cell.", "At its size, the gap in r²SCAN is typically 20 to 40% too narrow, by our tests, and can be under half the real one."]}, "run_times": {"relaxation_and_ground_state": ["The learned potential PET-MAD, first guess at the structure, which DFT may not use (32 atoms): 12 s on 4 vCPUs (Intel Xeon).", "r²SCAN single point, 2 runs (32 atoms): 11 s (16 k-points, spin-polarised) and 17 s (72 k-points) on 16 vCPUs (AMD EPYC).", "r²SCAN relaxation (32 atoms, 36 k-points, 7 steps): 20 s on 16 vCPUs (AMD EPYC).", "r²SCAN single point with band energies, 4 runs (32 atoms, 18 k-points): from 17 s (bands at 26 k-points) to 36 s (bands at 70 k-points) on 16 vCPUs (AMD EPYC), summing to 96 s.", "Together these used 39 vCPU-minutes."]}}